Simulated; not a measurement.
{"material": "amorphous Zr₆₇Ni₂₆Al₇", "family": "amorphous metals", "design": {"base": "Zr", "second": "Al", "second_percent": 7, "third": "Ni", "third_percent": 26, "fourth": null, "fourth_percent": 0}, "nominal_atomic_percent": {"Al": 7.0, "Ni": 26.0, "Zr": 67.0}, "method": "One cell of this glass, which learned potentials quenched from the melt and DFT then relaxed. One cell's values scatter about the glass's. So fast a quench leaves more disorder than a real glass has, and the composition may really crystallise or unmix. VASP then calculated the cells in r²SCAN at one k-point, without spin. A cell counts as relaxed if no force is over 0.15 eV/Å. For the moduli, our DFT code relaxed the atoms of this cell further, to a tolerance of 0.01 eV/Å, in r²SCAN at one k-point, at VASP's volume and with spin treated as in VASP. No atom moved by more than 0.03 Å. Our DFT code then relaxed the atoms again under each of six strains, at ±1%. A cell gives no moduli if an atom then moves by over 0.15 Å. One k-point is coarse for a metal, so a finer mesh could move the moduli either way. The moduli are Voigt's averages, an upper bound. Neighbours are counted within the mean of their solid-angle shells, and their means are over the atoms. The mean bond length averages each kind of bond's median. The formation energy is from the elements' crystals and molecules, whose runs had their own cutoff and k-meshes, with no correction.", "check_against_measurements": {"summary": "Against measurements on amorphous metals, this method's mean error, and its root-mean-square error in a change, were: density 3% high and 9% (31 cases); Young's modulus 9% low and 17% (58 cases, and 2 with no value). Over amorphous materials of all sorts, they were 1% high and 2% for 50 bond lengths, and 1% high and 13% for 53 coordination numbers. No formation energy or thermal conductivity was compared. Magnetisations were compared almost only for alloys rich in Fe, Co and Ni. The spins start parallel, so a dilute alloy can keep a moment here and really be no ferromagnet, as Co₄₅Y₅₅ did, with 0.12 T. Moduli for which DFT relaxed the atoms under strain, as here, weren't compared with measurements. In those that were, a learned potential proposed how the atoms shift, which relaxes them less fully, and so gives stiffer values. So this record's method is probably further below measured moduli, on average, than that comparison shows.", "properties": {"density": {"bar": "missed, with an error in a change of 9%, against a bar of 5.5% and 80% for predicting no change", "least_change_taken_as_resolved": "10%"}, "Young's modulus": {"bar": "unchecked", "least_change_taken_as_resolved": "22%"}}}, "atoms_in_the_cell": {"Al": 8, "Ni": 26, "Zr": 68}, "density_g_per_cm3": 6.724, "youngs_modulus_gpa": 67.362, "mean_coordination": 12.412, "mean_bond_length_angstrom": 3.027, "formation_energy_ev_per_atom": -0.194, "bulk_modulus_gpa": 109.981, "shear_modulus_gpa": 24.094, "failures": [], "structure_from_the_learned_potential": {"cubic_cell_side_angstrom": 12.524, "positions_angstrom": {"Al": [[6.402, 11.731, 6.305], [4.755, 6.979, 6.97], [0.829, 7.362, 9.881], [5.781, 12.045, 9.948], [10.329, 12.304, 3.98], [12.513, 3.675, 7.411], [11.358, 6.817, 4.758], [1.207, 11.74, 0.074]], "Ni": [[1.859, 11.246, 8.121], [0.695, 2.758, 2.769], [3.694, 7.768, 9.216], [7.995, 11.458, 4.502], [3.79, 0.19, 3.195], [8.967, 10.941, 2.271], [2.242, 3.502, 6.515], [7.189, 2.834, 7.057], [9.776, 2.302, 3.592], [5.604, 6.8, 11.248], [1.196, 7.13, 5.475], [0.252, 6.613, 2.837], [11.847, 3.684, 0.503], [7.868, 6.037, 9.873], [6.983, 10.538, 8.36], [2.241, 4.975, 10.793], [8.21, 5.603, 1.765], [9.459, 9.552, 0.284], [9.156, 3.085, 1.148], [11.648, 8.837, 6.241], [6.624, 3.301, 1.414], [0.678, 8.681, 1.445], [3.279, 5.784, 5.191], [0.233, 2.122, 9.447], [2.54, 9.36, 0.186], [5.437, 1.225, 1.741]], "Zr": [[4.967, 8.784, 1.333], [9.297, 4.102, 8.961], [2.539, 1.421, 1.497], [4.425, 0.952, 7.435], [9.797, 9.502, 4.438], [8.6, 1.31, 5.732], [0.167, 6.491, 0.185], [5.932, 2.514, 9.438], [2.786, 3.114, 9.128], [0.527, 9.125, 4.061], [2.249, 5.807, 7.781], [12.142, 11.418, 6.238], [0.983, 2.216, 11.771], [3.742, 8.604, 4.852], [1.363, 1.02, 7.323], [8.218, 0.69, 9.071], [7.542, 8.542, 2.574], [6.955, 1.249, 11.993], [10.058, 4.281, 5.939], [8.062, 0.851, 2.36], [12.284, 12.194, 10.048], [10.247, 7.204, 10.195], [0.98, 4.751, 4.59], [11.866, 2.021, 5.052], [4.977, 5.28, 9.404], [10.759, 1.378, 7.914], [6.864, 8.869, 5.796], [9.916, 5.219, 12.31], [1.722, 8.848, 7.288], [7.274, 4.305, 11.635], [4.363, 3.702, 2.928], [5.629, 6.393, 4.17], [3.035, 0.424, 10.257], [2.69, 10.445, 2.469], [10.474, 7.704, 1.884], [8.645, 6.575, 4.396], [11.52, 10.675, 1.864], [12.276, 4.625, 10.14], [7.346, 5.423, 7.007], [9.298, 7.917, 7.339], [5.203, 9.438, 10.917], [7.629, 3.835, 3.775], [5.771, 11.027, 3.321], [7.775, 7.681, 12.149], [11.888, 9.402, 11.695], [10.19, 2.294, 11.16], [2.136, 9.97, 10.332], [5.745, 1.42, 4.534], [5.598, 5.843, 1.172], [3.175, 11.435, 5.532], [4.46, 10.053, 7.929], [4.303, 11.798, 0.252], [9.833, 12.117, 12.121], [9.204, 11.005, 7.066], [3.112, 7.026, 11.802], [0.755, 12.314, 3.605], [11.64, 9.549, 8.749], [1.93, 4.482, 1.154], [2.715, 7.007, 2.567], [4.784, 3.929, 6.364], [6.645, 7.989, 8.887], [10.874, 4.538, 2.776], [8.788, 10.102, 10.146], [2.694, 1.928, 4.706], [7.127, 10.826, 0.315], [11.845, 6.486, 7.556], [4.293, 3.185, 12.022], [11.353, 1.359, 1.629]]}}, "structure_relaxed_by_dft": {"cubic_cell_side_angstrom": 12.519, "positions_angstrom": {"Al": [[6.243, 11.564, 6.189], [4.779, 7.041, 6.952], [0.916, 7.349, 9.885], [5.629, 12.079, 10.095], [10.27, 12.314, 3.929], [12.417, 3.547, 7.491], [11.342, 6.788, 4.738], [1.233, 11.708, 0.155]], "Ni": [[1.823, 11.195, 8.206], [0.668, 2.662, 2.788], [3.779, 7.784, 9.224], [8.021, 11.389, 4.572], [3.708, 0.126, 3.254], [8.895, 11.027, 2.223], [2.1, 3.488, 6.533], [7.205, 2.87, 7.088], [9.762, 2.285, 3.612], [5.7, 6.761, 11.214], [1.242, 7.107, 5.386], [0.22, 6.561, 2.79], [11.82, 3.697, 0.532], [7.952, 6.149, 9.83], [6.871, 10.778, 8.453], [2.159, 4.97, 10.8], [8.259, 5.618, 1.714], [9.436, 9.621, 0.231], [9.123, 3.09, 1.158], [11.741, 8.793, 6.216], [6.55, 3.379, 1.461], [0.678, 8.738, 1.394], [3.324, 5.777, 5.161], [0.164, 2.074, 9.507], [2.618, 9.255, 0.181], [5.403, 1.234, 1.88]], "Zr": [[4.982, 8.821, 1.464], [9.255, 4.141, 8.889], [2.68, 1.469, 1.532], [4.444, 0.848, 7.49], [9.851, 9.47, 4.398], [8.577, 1.265, 5.787], [0.23, 6.514, 0.199], [5.866, 2.576, 9.424], [2.804, 3.134, 9.092], [0.543, 9.094, 4.035], [2.324, 5.778, 7.845], [12.017, 11.407, 6.196], [0.964, 2.263, 11.812], [3.851, 8.628, 4.774], [1.326, 0.902, 7.442], [8.083, 0.721, 9.249], [7.622, 8.639, 2.52], [6.73, 1.399, 12.119], [10.025, 4.273, 5.882], [8.025, 0.908, 2.36], [12.183, 12.149, 10.225], [10.362, 7.159, 10.116], [0.998, 4.725, 4.555], [11.781, 1.942, 5.154], [5.119, 5.319, 9.312], [10.669, 1.229, 8.064], [6.978, 8.774, 5.702], [9.936, 5.245, 12.298], [1.845, 8.779, 7.221], [7.313, 4.357, 11.581], [4.257, 3.846, 3.042], [5.607, 6.417, 4.056], [2.941, 0.492, 10.354], [2.673, 10.369, 2.475], [10.526, 7.752, 1.806], [8.621, 6.522, 4.209], [11.443, 10.673, 1.842], [12.251, 4.606, 10.172], [7.33, 5.423, 6.832], [9.47, 7.677, 7.175], [5.266, 9.336, 10.954], [7.656, 3.822, 3.805], [5.854, 11.173, 3.208], [7.87, 7.704, 12.076], [11.848, 9.383, 11.668], [10.091, 2.382, 11.172], [2.203, 9.963, 10.357], [5.711, 1.528, 4.57], [5.681, 5.905, 1.151], [3.087, 11.411, 5.548], [4.445, 10.073, 7.958], [4.276, 11.727, 0.259], [9.65, 12.289, 12.088], [9.079, 10.872, 7.093], [3.204, 6.938, 11.782], [0.691, 12.247, 3.644], [11.799, 9.54, 8.677], [1.9, 4.452, 1.215], [2.69, 6.984, 2.503], [4.695, 3.888, 6.429], [6.813, 8.101, 8.748], [10.887, 4.487, 2.795], [9.011, 10.083, 10.073], [2.677, 1.877, 4.783], [7.139, 10.895, 0.149], [12.023, 6.364, 7.491], [4.241, 3.385, 12.001], [11.312, 1.328, 1.588]]}}, "run_times": ["tight r²SCAN relaxation in our DFT code, 6 runs (98 to 102 atoms): 45 to 213 s each on 16 vCPUs (AMD EPYC, Intel Xeon).", "r²SCAN relaxations in our DFT code at a strain of each sign, 36 runs (98 to 102 atoms): 78 to 356 s each on 16 vCPUs (AMD EPYC, Intel Xeon)."]}